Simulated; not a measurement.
{"formula": "La(HSO4)3", "space_group": "P6_3", "property": "band gap", "method": {"name": "HSE06, without phonons or spin–orbit coupling, but for the values that name the coupling", "program": "dft"}, "structure": {"cell": {"a": 9.468, "c": 5.931}, "sites": [["La", "2b", "1/3", "2/3", 0.0015], ["H", "6c", 0.0803, 0.2447, 0.1306], ["S", "6c", 0.0946, 0.7002, 0.5061], ["O", "6c", 0.0081, 0.8049, 0.5192], ["O", "6c", 0.0294, 0.4708, 0.0039], ["O", "6c", 0.1861, 0.757, 0.2945], ["O", "6c", 0.2026, 0.7447, 0.6998]], "relaxed_in": "r²SCAN", "starting_structure": "a calculated one from the Materials Project"}, "values": {"band_gap_eV": 7.66, "gap_type": "indirect", "valence_top_at": "K", "conduction_bottom_at": "Γ", "least_direct_gap_eV": 7.69, "least_direct_gap_at": "M", "band_gap_with_spin_orbit_eV": 7.59}, "ground_state": {"method": "r²SCAN", "program": "dft", "energy_above_hull_meV_per_atom": 0, "band_gap_eV": 5.2, "magnetic_order": "none"}, "notes_on_the_results": {"notes": ["The gap with spin–orbit coupling is HSE06's, less the 0.07 eV that the coupling takes from the gap in r²SCAN on this structure."], "on_the_method": {"known_error": "In our tests on 19 crystals other than halides to which it gave over 6 eV, HSE06 missed the measured gap, mostly an edge of absorption, by 0.65 eV on average, and was usually too narrow."}}, "run_times": {"this_property": ["HSE06 single point with band energies (38 atoms, 16 k-points, bands at 3 k-points): 70 s on 16 vCPUs (Intel Xeon).", "r²SCAN+SOC single point with band energies (38 atoms, 36 k-points, with a search for the band edges over many further k-points): 46 s on 16 vCPUs (AMD EPYC).", "Together these used 31 vCPU-minutes.", "Of these, the runs added for a study of the band edges with spin–orbit coupling (methods run: r²SCAN+SOC) used 12 vCPU-minutes.", "A calculation may also rest on runs that weren't added for it."]}}